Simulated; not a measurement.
{"formula": "CoNi2", "space_group": "Pm", "property": "relaxed structure and formation energy", "method": {"name": "r²SCAN", "program": "dft", "known_error": "On magnetic metals in our tests, it missed measured formation enthalpies by 0.08 eV per atom and volumes by 2% on average. Its competing phases and elements may have used any of our builds. Put on one zero, their energies agreed within 0.13 meV per atom in nine of ten, but about one magnetic run in fifty ended in another state."}, "notes": ["A learned potential took the relaxation's first steps, and DFT finished it. No distortion of lower symmetry was looked for, except any that an order of spins or orbitals brings, so the crystal may be unstable against one.", "The hull is built from a list of measured and predicted phases of these elements, in the same method. Most of those were relaxed by a learned potential and then loosely by DFT, which in a few left the potential's cell as it was.", "In our tests the cohesive energies of 22 transition metals missed by 0.4 eV per atom on average, and a compound carries its elements' errors in proportion.", "The states at the Fermi level are averaged over about 0.1 eV.", "A label such as Co1 counts that element's sites, in the structure's order.", "The formation energy is relative to ferromagnetic fcc Co (lower in r²SCAN than its usual form) and ferromagnetic fcc Ni.", "r²SCAN puts the magnetic metals Cr, Fe and Co too low in energy beside many of their compounds, so one that has been made can seem unstable, most of all where that element is among its competing phases. In our tests, the formation energies of CoSb, Co₂P, Zr₂Co, HfCo₂, FeGe, FeSi and Cr₃Si lay about 0.1 to 0.2 eV per atom above measured ones, but those of Pt's alloys with Cr or Fe (CrPt₃, FePt, FePt₃ and Fe₃Pt) lay about as far below.", "r²SCAN can give a metal moments that are too large, or that the real one lacks, and can choose the wrong order."], "values": {"formation_energy_eV_per_atom": 0.02, "energy_above_hull_meV_per_atom": 37, "cohesive_energy_eV_per_atom": 4.66, "band_gap_eV": 0.0, "states_at_fermi_level_per_eV_per_atom": 1.14, "unenhanced_sommerfeld_coefficient_mJ_per_K2_per_mol_of_atoms": 2.69, "density_g_per_cm3": 9.22, "volume_Å3_per_atom": 10.59, "magnetic_order": "ferromagnetic", "kind_of_order_is_decided_in_this_method": true, "net_moment_μB_per_formula_unit": 3.34, "dimensions_of_bonding": 3, "is_polar": true, "nearest_neighbours_Å": {"Co–Co": 2.43, "Co–Ni": 2.45, "Ni–Ni": 2.45}, "neighbours": {"Co1": "4 Co (2 at 2.43 and 2 at 2.46 Å) and 8 Ni (1 at 2.45, 6 at 2.47 and 1 at 2.50 Å) [cuboctahedron]", "Co2": "4 Co (2 at 2.43 and 2 at 2.46 Å) and 8 Ni (1 at 2.45, 4 at 2.47 and 3 at 2.48 Å) [anticuboctahedron]", "Ni1": "9 Ni (1 at 2.45, 4 at 2.46 and 4 at 2.47 Å) and 3 Co (2 at 2.48 and 1 at 2.50 Å) [anticuboctahedron]", "Ni2": "7 Ni (1 at 2.45, 4 at 2.46 and 2 at 2.47 Å) and 5 Co (1 at 2.45 and 4 at 2.47 Å) [anticuboctahedron]", "Ni3": "5 Co (1 at 2.45 and 4 at 2.47 Å) and 7 Ni (6 at 2.46 and 1 at 2.47 Å) [cuboctahedron]", "Ni4": "9 Ni (2 at 2.46 and 7 at 2.47 Å) and 3 Co (2 at 2.47 and 1 at 2.48 Å) [anticuboctahedron]"}, "lowest_mixture_of_other_formulas": [{"formula": "CoNi", "space_group": "Pmma", "share_of_atoms": 0.571, "formation_energy_eV_per_atom": -0.024, "structure_is_from": "our own calculations"}, {"formula": "CoNi8", "space_group": "I4/mmm", "share_of_atoms": 0.429, "formation_energy_eV_per_atom": -0.007, "structure_is_from": "Alexandria"}], "energy_above_that_mixture_meV_per_atom": 37}, "structure": {"cell": {"a": 4.289, "b": 2.456, "c": 6.205, "beta": 103.66}, "sites": [["Co", "1a", 0, 0, 0], ["Co", "1b", 0.2784, 0.5, 0.3272], ["Ni", "1a", 0.2221, 0, 0.6625], ["Ni", "1a", 0.7785, 0, 0.3302], ["Ni", "1b", 0.4992, 0.5, 0.997], ["Ni", "1b", 0.7227, 0.5, 0.6646]], "relaxed_in": "r²SCAN", "before_relaxation": {"source": "a calculated one from the Alexandria database", "space_group": "Pm", "cell": {"a": 4.325, "b": 2.478, "c": 6.259, "beta": 103.16}, "sites": [["Co", "1a", 0, 0, 0], ["Co", "1b", 0.2762, 0.5, 0.3273], ["Ni", "1a", 0.2206, 0, 0.6622], ["Ni", "1a", 0.7763, 0, 0.3292], ["Ni", "1b", 0.4987, 0.5, 0.9977], ["Ni", "1b", 0.7214, 0.5, 0.6644]]}}, "notes_on_the_results": {"notes": ["Another structure of this formula, one from Alexandria in space group Immm, lies 31 meV per atom below the crystal. That structure has a formation energy of −0.011 eV per atom and 10.6 Å³ per atom, and is listed with 3 atoms in its primitive cell. On its own mesh of k-points, that structure's gap is zero in r²SCAN."]}, "run_times": {"relaxation_and_ground_state": ["The learned potential PET-OMat, first guess at the structure, which DFT may not use (6 atoms): 10 s on 4 vCPUs (AMD EPYC).", "r²SCAN single point, 28 runs (6 atoms): from 22 s (490 k-points, light settings) to 79 s (490 k-points, spin-polarised, light settings) on 4 vCPUs (Intel Xeon), summing to 24 min.", "r²SCAN single point, 26 runs (spin-polarised): from 6 s (12 atoms, 240 k-points, light settings) to 31 s (12 atoms, 264 k-points, light settings) on 16 vCPUs, summing to 5.7 min.", "r²SCAN relaxation, 3 runs (spin-polarised): from 11 s (6 atoms, 594 k-points, 5 steps) to 53 s (12 atoms, 280 k-points, 6 steps) on 16 vCPUs, summing to 91 s.", "r²SCAN single point (6 atoms, 490 k-points, spin-polarised, light settings): 1.8 min on 16 vCPUs (AMD EPYC).", "r²SCAN single point with band energies, 2 runs (6 atoms, 1,320 k-points, spin-polarised): 23 s (bands at 439 k-points) and 54 s (bands at 440 k-points) on 16 vCPUs.", "Together these used 4.4 vCPU-hours."]}}